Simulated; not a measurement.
{"material": "Mg on N-terminated diamond(001)", "family": "contacts to diamond", "design": {"semiconductor": "diamond", "face": "(001)", "contact": "Mg", "termination": "N"}, "name": "Mg on N-terminated diamond(001)", "semiconductor": "diamond", "semiconductor_face": "(001)", "contact": "Mg", "contact_structure": "hcp", "contact_space_group": "P6_3/mmc", "spin": "none, so any magnetic order is left out", "terminating_element": "N", "segregated_element": null, "method": "Periodic cells of alternating semiconductor and contact, each with two interfaces and its own orientation of the contact, which takes the strain. The learned potential PET-MAD chose each cell's endings and arrangement. Our DFT code then relaxed all but the semiconductor's middle in r²SCAN (PAW, 480 eV). A barrier joins r²SCAN's Fermi level to the bulk's HSE06 band edges through the electrostatic potential in that middle, with spin–orbit coupling in the valence edge. It and the interface energy are means of the cell's two interfaces. The interface energy is against the bulk semiconductor and the strained contact, whose strain energy is the learned potential's, at the chemical potentials given, which are in the middle of any range that is left free, and against the pure element for any added atoms. That with no reservoir has each cell at the potentials that favour it least, of those that the two crystals allow. A relaxation has settled once its forces are under 0.12 eV/Å and the next step promises under 0.03 eV, or once they are under 0.35 eV/Å and two steps have gained under 0.03 eV.", "check_against_measurements": {"summary": "This method failed its comparison with measurements on such contacts. Against published hole barriers of 38 contacts on bare or terminated diamond, it was 0.62 eV off (root mean square), and 0.31 eV too high on average. The difference between two contacts or terminations was 0.66 eV off, which ties with the 0.67 eV of predicting none. Compounds and interface energies are unchecked. That comparison came before terminated faces were made to keep their order, and a rerun of most of those cases was no better. The calculated gap is 5.30 eV, against a measured 5.47 (as quoted by Baumann and Nemanich, Journal of Applied Physics 83, 2072, 1998). So these values are this method's, and aren't known to be a real contact's.", "properties": {}}, "notes": ["with one cell, the barrier is that of the arrangement found, and another search could give a different one", "every interface is clean and at 0 K; the search lets the outer 3 to 4 Å of each crystal mix, which for a reactive metal can take up most or all of the contact, as that may be only 11 Å thick", "the search is short and can miss the lowest arrangement, and the barriers have no image lowering or band bending", "the k-mesh is shifted to leave out the zone's centre, so states at a band's very edge aren't sampled; a negative barrier means that the Fermi level lies in the band, and its size is rough", "VASP supplied the band edges' small steps from the k-mesh to the true extrema, and the spin–orbit shift", "each face has one terminating atom for each of its outer atoms, and the search favoured arrangements that keep that layer on it under the contact"], "electron_barrier_eV": 3.31, "hole_barrier_eV": 1.98, "hse06_band_gap_eV": 5.3, "interface_energy_J_per_m2": 1.54, "interface_energy_with_no_reservoir_J_per_m2": 1.54, "values_are": "means over the cells", "cells_without_a_result": 0, "barrier_standard_error_eV": 0.17, "barrier_standard_error_is": "from the 0.17 eV by which such a contact's cells usually scatter", "chemical_potentials_against_the_elements_eV": {"C": 0.0, "Mg": 0.0}, "cells": [{"contact_face": "(10-10)", "contact_strains_percent": [5.5, -2.3], "area_angstrom2": 50.7, "formula": "C160Mg30N16", "electron_barrier_eV": 3.31, "hole_barrier_eV": 1.98, "interface_energy_J_per_m2": 1.54, "k_mesh": [6, 4, 1], "largest_force_eV_per_angstrom": 0.177, "relaxation_settled": true, "thickest_mixed_layer_angstrom": 0.0, "contact_atoms": 30, "contact_atoms_over_3.6_angstrom_from_the_semiconductors": 18, "structure_from_the_learned_potential": {"lattice_angstrom": [[5.035, 0.0, 0.0], [0.0, 10.071, 0.0], [0.084, -3.778, 31.817]], "species": ["Mg", "Mg", "Mg", "Mg", "Mg", "Mg", "Mg", "Mg", "Mg", "N", "N", "N", "N", "N", "N", "N", "N", "C", "C", "C", "C", "C", "C", "C", "C", "C", "C", "C", "C", "C", "C", "C", "C", "C", "C", "C", "C", "C", "C", "C", "C", "C", "C", "C", "C", "C", "C", "C", "C", "C", "C", "C", "C", "C", "C", "C", "C", "C", "C", "C", "C", "C", "C", "C", "C", "C", "C", "C", "C", "C", "C", "C", "C", "C", "C", "C", "C", "C", "C", "C", "C", "C", "C", "C", "C", "C", "C", "C", "C", "C", "C", "C", "C", "C", "C", "C", "C", "C", "C", "C", "C", "C", "C", "C", "C", "C", "C", "C", "C", "C", "C", "C", "C", "C", "C", "C", "C", "C", "C", "C", "C", "C", "C", "C", "C", "C", "C", "C", "C", "C", "C", "C", "C", "C", "C", "C", "C", "C", "C", "C", "C", "C", "C", "C", "C", "C", "C", "C", "C", "C", "C", "C", "C", "C", "C", "C", "C", "C", "C", "C", "C", "C", "C", "C", "C", "C", "C", "C", "C", "C", "C", "C", "C", "C", "C", "C", "C", "N", "N", "N", "N", "N", "N", "N", "N", "Mg", "Mg", "Mg", "Mg", "Mg", "Mg", "Mg", "Mg", "Mg", "Mg", "Mg", "Mg", "Mg", "Mg", "Mg", "Mg", "Mg", "Mg", "Mg", "Mg", "Mg"], "cartesian_positions_angstrom": [[4.923, 7.571, -12.931], [4.925, 0.884, -12.858], [4.925, 4.186, -12.854], [2.516, 0.895, -10.447], [2.516, 4.179, -10.438], [5.034, 5.929, -10.44], [5.034, 9.218, -10.436], [2.515, 7.57, -10.111], [5.032, 2.534, -10.106], [1.252, 1.267, -8.868], [1.258, 3.777, -8.861], [3.772, 3.778, -8.859], [3.777, 1.27, -8.865], [1.261, 6.311, -8.866], [1.254, 8.81, -8.862], [3.771, 8.815, -8.867], [3.772, 6.314, -8.862], [3.775, 10.078, -8.03], [1.257, 0.006, -8.03], [1.258, 5.046, -8.032], [3.775, 5.047, -8.028], [1.268, 2.52, -8.014], [3.763, 2.522, -8.008], [1.251, 7.56, -8.003], [3.788, 7.567, -8.005], [2.517, 5.037, -7.121], [5.035, 2.521, -7.112], [2.516, 0.014, -7.122], [5.034, 0.012, -7.122], [0.0, 5.042, -7.12], [2.513, 2.519, -7.108], [2.522, 7.564, -7.1], [0.002, 7.564, -7.102], [5.037, 3.784, -6.23], [2.517, 1.263, -6.221], [2.516, 3.779, -6.231], [-0.002, 1.263, -6.223], [-0.0, 8.827, -6.229], [5.036, 6.298, -6.232], [2.52, 8.828, -6.226], [2.519, 6.294, -6.231], [3.775, 1.254, -5.331], [1.259, 3.783, -5.333], [3.773, 3.783, -5.336], [1.257, 1.257, -5.332], [1.259, 8.819, -5.34], [3.778, 8.817, -5.336], [1.258, 6.3, -5.345], [3.778, 6.3, -5.342], [3.779, 2.519, -4.452], [3.775, 5.044, -4.448], [1.259, 5.047, -4.45], [1.256, 2.52, -4.449], [1.261, 0.0, -4.446], [3.776, -0.002, -4.445], [1.258, 7.557, -4.452], [3.779, 7.558, -4.45], [2.518, 7.553, -3.561], [2.518, 0.0, -3.561], [2.518, 2.518, -3.561], [2.518, 5.036, -3.561], [0.0, 7.553, -3.561], [0.0, 0.0, -3.561], [0.0, 2.518, -3.561], [5.036, 5.036, -3.561], [2.518, 8.812, -2.67], [2.518, 1.259, -2.67], [2.518, 3.777, -2.67], [2.518, 6.294, -2.67], [0.0, 8.812, -2.67], [0.0, 1.259, -2.67], [5.036, 3.777, -2.67], [5.036, 6.294, -2.67], [3.777, 6.294, -1.78], [3.777, 8.812, -1.78], [3.777, 1.259, -1.78], [3.777, 3.777, -1.78], [1.259, 6.294, -1.78], [1.259, 8.812, -1.78], [1.259, 1.259, -1.78], [1.259, 3.777, -1.78], [3.777, 7.553, -0.89], [3.777, 10.071, -0.89], [3.777, 2.518, -0.89], [3.777, 5.036, -0.89], [1.259, 7.553, -0.89], [1.259, 10.071, -0.89], [1.259, 2.518, -0.89], [1.259, 5.036, -0.89], [0.0, 5.036, 0.0], [0.0, 7.553, 0.0], [0.0, 0.0, 0.0], [0.0, 2.518, 0.0], [2.518, 5.036, 0.0], [2.518, 7.553, 0.0], [2.518, 0.0, 0.0], [2.518, 2.518, 0.0], [0.0, 6.294, 0.89], [0.0, 8.812, 0.89], [0.0, 1.259, 0.89], [5.036, 3.777, 0.89], [2.518, 6.294, 0.89], [2.518, 8.812, 0.89], [2.518, 1.259, 0.89], [2.518, 3.777, 0.89], [1.259, 3.777, 1.78], [1.259, 6.294, 1.78], [1.259, 8.812, 1.78], [1.259, 1.259, 1.78], [3.777, 3.777, 1.78], [3.777, 6.294, 1.78], [3.777, 8.812, 1.78], [3.777, 1.259, 1.78], [1.259, 5.036, 2.67], [1.259, 7.553, 2.67], [1.259, 0.0, 2.67], [1.259, 2.518, 2.67], [3.777, 5.036, 2.67], [3.777, 7.553, 2.67], [3.777, 0.0, 2.67], [3.777, 2.518, 2.67], [2.518, 2.518, 3.561], [2.518, 5.036, 3.561], [2.518, 7.553, 3.561], [2.518, 0.0, 3.561], [5.036, 2.518, 3.561], [5.036, 5.036, 3.561], [5.036, 7.553, 3.561], [0.0, 0.0, 3.561], [2.509, 6.297, 4.449], [-0.01, 6.296, 4.451], [2.513, 1.262, 4.45], [5.029, 8.813, 4.45], [-0.007, 1.258, 4.45], [5.028, 3.777, 4.445], [2.514, 8.809, 4.451], [2.514, 3.773, 4.452], [1.252, 8.816, 5.343], [1.25, 6.29, 5.334], [1.254, 1.264, 5.334], [1.251, 3.771, 5.335], [3.767, 6.295, 5.338], [3.773, 3.768, 5.338], [3.771, 1.258, 5.341], [3.773, 8.818, 5.339], [1.256, 5.034, 6.223], [1.255, 7.551, 6.225], [1.252, 2.515, 6.23], [1.254, 10.077, 6.226], [3.772, 2.514, 6.233], [3.772, 7.555, 6.224], [3.771, 0.003, 6.232], [3.767, 5.033, 6.22], [-0.006, 5.042, 7.113], [2.511, 2.519, 7.121], [-0.003, 7.546, 7.118], [2.512, 0.0, 7.117], [-0.005, 2.512, 7.119], [2.512, 7.54, 7.114], [2.513, 5.041, 7.122], [-0.006, -0.004, 7.126], [2.518, 8.806, 7.988], [5.041, 8.807, 8.002], [5.036, 3.781, 7.99], [2.511, 1.258, 8.001], [5.034, 1.26, 8.007], [2.521, 3.779, 7.996], [2.525, 6.299, 8.014], [5.042, 6.288, 8.011], [3.767, 8.816, 8.895], [1.274, 8.817, 8.903], [1.248, 3.77, 8.9], [3.79, 3.772, 8.9], [1.258, 1.261, 8.914], [1.266, 6.292, 8.922], [3.77, 1.261, 8.908], [3.784, 6.293, 8.92], [1.261, 7.559, 9.75], [3.776, 7.561, 9.748], [3.78, 10.07, 9.747], [1.255, 10.072, 9.751], [1.264, 5.026, 9.75], [3.778, 5.029, 9.752], [1.256, 2.518, 9.76], [3.782, 2.517, 9.757], [2.519, 3.786, 10.996], [5.035, 8.825, 10.994], [2.519, 0.404, 11.32], [2.519, 7.184, 11.328], [5.039, 5.433, 11.325], [5.036, 2.149, 11.34], [2.476, 5.443, 13.743], [2.475, 2.141, 13.747], [2.475, 8.83, 13.824], [4.993, 7.174, 13.756], [4.994, 0.41, 13.755], [4.994, 3.795, 13.84], [2.49, 7.13, 16.343], [2.491, 0.454, 16.344], [2.49, 3.793, 16.346], [5.008, 8.829, 16.359], [5.008, 2.095, 16.363], [5.009, 5.49, 16.363], [2.49, 8.829, 18.87], [2.49, 2.138, 18.95], [2.491, 5.446, 18.952]]}, "structure_relaxed_in_r2scan": {"lattice_angstrom": [[5.035, 0.0, 0.0], [0.0, 10.071, 0.0], [0.061, -3.776, 31.793]], "species": ["Mg", "Mg", "Mg", "Mg", "Mg", "Mg", "Mg", "Mg", "Mg", "N", "N", "N", "N", "N", "N", "N", "N", "C", "C", "C", "C", "C", "C", "C", "C", "C", "C", "C", "C", "C", "C", "C", "C", "C", "C", "C", "C", "C", "C", "C", "C", "C", "C", "C", "C", "C", "C", "C", "C", "C", "C", "C", "C", "C", "C", "C", "C", "C", "C", "C", "C", "C", "C", "C", "C", "C", "C", "C", "C", "C", "C", "C", "C", "C", "C", "C", "C", "C", "C", "C", "C", "C", "C", "C", "C", "C", "C", "C", "C", "C", "C", "C", "C", "C", "C", "C", "C", "C", "C", "C", "C", "C", "C", "C", "C", "C", "C", "C", "C", "C", "C", "C", "C", "C", "C", "C", "C", "C", "C", "C", "C", "C", "C", "C", "C", "C", "C", "C", "C", "C", "C", "C", "C", "C", "C", "C", "C", "C", "C", "C", "C", "C", "C", "C", "C", "C", "C", "C", "C", "C", "C", "C", "C", "C", "C", "C", "C", "C", "C", "C", "C", "C", "C", "C", "C", "C", "C", "C", "C", "C", "C", "C", "C", "C", "C", "C", "C", "N", "N", "N", "N", "N", "N", "N", "N", "Mg", "Mg", "Mg", "Mg", "Mg", "Mg", "Mg", "Mg", "Mg", "Mg", "Mg", "Mg", "Mg", "Mg", "Mg", "Mg", "Mg", "Mg", "Mg", "Mg", "Mg"], "cartesian_positions_angstrom": [[4.894, 7.556, -12.973], [4.899, 0.869, -12.88], [4.899, 4.17, -12.88], [2.517, 0.905, -10.463], [2.517, 4.136, -10.461], [5.035, 5.94, -10.461], [5.034, 9.171, -10.46], [2.52, 7.554, -10.156], [5.038, 2.52, -10.157], [1.256, 1.264, -8.859], [1.257, 3.768, -8.858], [3.778, 3.768, -8.858], [3.778, 1.267, -8.859], [1.259, 6.303, -8.856], [1.26, 8.803, -8.857], [3.774, 8.803, -8.857], [3.774, 6.3, -8.857], [3.776, 10.071, -8.047], [1.259, -0.002, -8.045], [1.258, 5.035, -8.047], [3.778, 5.034, -8.044], [1.272, 2.516, -8.025], [3.765, 2.517, -8.023], [1.247, 7.553, -8.02], [3.788, 7.552, -8.021], [2.517, 5.036, -7.128], [5.037, 2.516, -7.119], [2.518, 0.0, -7.127], [5.035, 0.001, -7.127], [0.001, 5.034, -7.125], [2.518, 2.518, -7.114], [2.518, 7.556, -7.113], [-0.001, 7.555, -7.11], [5.036, 3.774, -6.236], [2.515, 1.258, -6.237], [2.518, 3.779, -6.237], [-0.0, 1.259, -6.236], [0.0, 8.817, -6.234], [5.033, 6.292, -6.238], [2.518, 8.814, -6.233], [2.518, 6.295, -6.236], [3.774, 1.257, -5.341], [1.26, 3.78, -5.339], [3.776, 3.777, -5.34], [1.258, 1.256, -5.338], [1.258, 8.81, -5.338], [3.778, 8.814, -5.337], [1.257, 6.291, -5.342], [3.777, 6.292, -5.338], [3.777, 2.516, -4.452], [3.776, 5.034, -4.451], [1.259, 5.037, -4.45], [1.258, 2.518, -4.452], [1.259, -0.002, -4.451], [3.776, 0.002, -4.451], [1.259, 7.549, -4.451], [3.776, 7.552, -4.451], [2.518, 7.553, -3.561], [2.518, 0.0, -3.561], [2.518, 2.518, -3.561], [2.518, 5.036, -3.561], [0.0, 7.553, -3.561], [0.0, 0.0, -3.561], [0.0, 2.518, -3.561], [5.036, 5.036, -3.561], [2.518, 8.812, -2.67], [2.518, 1.259, -2.67], [2.518, 3.777, -2.67], [2.518, 6.294, -2.67], [0.0, 8.812, -2.67], [0.0, 1.259, -2.67], [5.036, 3.777, -2.67], [5.036, 6.294, -2.67], [3.777, 6.294, -1.78], [3.777, 8.812, -1.78], [3.777, 1.259, -1.78], [3.777, 3.777, -1.78], [1.259, 6.294, -1.78], [1.259, 8.812, -1.78], [1.259, 1.259, -1.78], [1.259, 3.777, -1.78], [3.777, 7.553, -0.89], [3.777, 10.071, -0.89], [3.777, 2.518, -0.89], [3.777, 5.036, -0.89], [1.259, 7.553, -0.89], [1.259, 10.071, -0.89], [1.259, 2.518, -0.89], [1.259, 5.036, -0.89], [0.0, 5.036, 0.0], [0.0, 7.553, 0.0], [0.0, 0.0, 0.0], [0.0, 2.518, 0.0], [2.518, 5.036, 0.0], [2.518, 7.553, 0.0], [2.518, 0.0, 0.0], [2.518, 2.518, 0.0], [0.0, 6.294, 0.89], [0.0, 8.812, 0.89], [0.0, 1.259, 0.89], [5.036, 3.777, 0.89], [2.518, 6.294, 0.89], [2.518, 8.812, 0.89], [2.518, 1.259, 0.89], [2.518, 3.777, 0.89], [1.259, 3.777, 1.78], [1.259, 6.294, 1.78], [1.259, 8.812, 1.78], [1.259, 1.259, 1.78], [3.777, 3.777, 1.78], [3.777, 6.294, 1.78], [3.777, 8.812, 1.78], [3.777, 1.259, 1.78], [1.259, 5.036, 2.67], [1.259, 7.553, 2.67], [1.259, 0.0, 2.67], [1.259, 2.518, 2.67], [3.777, 5.036, 2.67], [3.777, 7.553, 2.67], [3.777, 0.0, 2.67], [3.777, 2.518, 2.67], [2.518, 2.518, 3.561], [2.518, 5.036, 3.561], [2.518, 7.553, 3.561], [2.518, 0.0, 3.561], [5.036, 2.518, 3.561], [5.036, 5.036, 3.561], [5.036, 7.553, 3.561], [0.0, 0.0, 3.561], [2.517, 6.295, 4.45], [-0.001, 6.294, 4.45], [2.515, 1.259, 4.45], [5.032, 8.812, 4.45], [-0.002, 1.259, 4.45], [5.034, 3.776, 4.45], [2.513, 8.812, 4.452], [2.516, 3.776, 4.45], [1.254, 8.812, 5.343], [1.258, 6.293, 5.342], [1.257, 1.259, 5.341], [1.257, 3.777, 5.341], [3.776, 6.293, 5.341], [3.775, 3.774, 5.34], [3.775, 1.26, 5.34], [3.774, 8.815, 5.341], [1.259, 5.036, 6.23], [1.258, 7.551, 6.229], [1.257, 2.517, 6.229], [1.254, 10.073, 6.229], [3.775, 2.516, 6.23], [3.777, 7.553, 6.226], [3.775, 0.003, 6.23], [3.775, 5.034, 6.227], [-0.002, 5.037, 7.123], [2.516, 2.516, 7.127], [-0.001, 7.551, 7.125], [2.514, -0.001, 7.124], [-0.001, 2.515, 7.126], [2.519, 7.551, 7.122], [2.518, 5.039, 7.127], [-0.003, 0.001, 7.13], [2.515, 8.81, 8.0], [5.035, 8.81, 8.004], [5.034, 3.777, 8.001], [2.517, 1.256, 8.013], [5.036, 1.261, 8.018], [2.518, 3.778, 8.003], [2.518, 6.298, 8.016], [5.035, 6.292, 8.014], [3.763, 8.811, 8.91], [1.27, 8.812, 8.912], [1.247, 3.775, 8.91], [3.787, 3.775, 8.911], [1.261, 1.259, 8.935], [1.258, 6.293, 8.933], [3.774, 1.259, 8.933], [3.777, 6.292, 8.935], [1.257, 7.56, 9.747], [3.776, 7.56, 9.746], [3.776, 10.063, 9.746], [1.257, 10.064, 9.747], [1.259, 5.026, 9.747], [3.774, 5.026, 9.748], [1.259, 2.525, 9.748], [3.773, 2.524, 9.748], [2.518, 3.778, 11.045], [5.035, 8.814, 11.043], [2.516, 0.358, 11.351], [2.516, 7.199, 11.352], [5.034, 5.393, 11.352], [5.034, 2.164, 11.353], [2.451, 5.429, 13.769], [2.451, 2.129, 13.769], [2.449, 8.815, 13.866], [4.969, 7.164, 13.769], [4.969, 0.394, 13.77], [4.966, 3.779, 13.866], [2.548, 7.108, 16.341], [2.548, 0.452, 16.341], [2.546, 3.78, 16.34], [5.063, 8.815, 16.341], [5.066, 2.072, 16.342], [5.066, 5.487, 16.342], [2.437, 8.815, 18.818], [2.442, 2.129, 18.912], [2.442, 5.43, 18.912]]}}], "run_times": ["structure search with the learned potential PET-MAD (206 atoms): 1,515 s on 16 vCPUs (AMD EPYC).", "r²SCAN relaxation in our DFT code (206 atoms): 307 s on 16 vCPUs (AMD EPYC).", "r²SCAN single point in our DFT code (206 atoms): 426 s on 16 vCPUs (AMD EPYC)."]}